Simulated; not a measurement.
{"formula": "SrCa5", "space_group": "Pmmn", "property": "Bader charges", "method": {"name": "r²SCAN, with Bader's analysis of the density", "program": "our DFT code", "known_error": "In our tests on over 100 crystals, our DFT code's and VASP's mean charges of an element differed by 0.01 e in the median, and by about 0.3 e at most, in perchlorates, where our DFT code's match a calculation with all the electrons."}, "notes": ["Sites are numbered by element in the order of the structure's list, and are given only where an element's atoms differ by 0.05 e or more.", "A Bader charge is not an oxidation state: in a salt it's usually smaller, and in an alloy it also counts how the atoms share the space.", "Our own script averages the atoms' charges, and gives any maximum of the density on a bond between two like atoms of a non-metal or metalloid to those atoms.", "Electrons between the atoms, as in an electride, count as an atom's unless the density has a maximum there."], "structure": {"origin_choice": 2, "cell": {"a": 5.628, "b": 11.992, "c": 8.033}, "sites": [["Sr", "2a", 0.25, 0.25, 0.1248], ["Ca", "2a", 0.25, 0.25, 0.6222], ["Ca", "4e", 0.25, 0.5798, 0.6217], ["Ca", "4e", 0.25, 0.5831, 0.1301]], "relaxed_in": "r²SCAN", "starting_structure": "a calculated one from the Alexandria database"}, "values": {"mean_charges_e": {"Sr": 0.83, "Ca": -0.15}, "charges_of_unlike_sites_e": {"Ca1": -0.13, "Ca2": 0.08, "Ca3": -0.41}, "mean_basin_volumes_Å3": {"Sr": 33.0, "Ca": 47.4}, "electrons_outside_the_atoms_per_formula_unit": 0.06}, "ground_state": {"method": "r²SCAN", "program": "our DFT code", "energy_above_hull_meV_per_atom": 13, "magnetic_order": "none"}, "notes_on_the_results": {"notes": ["The density has maxima away from the nuclei, whose 0.06 electrons per formula unit belong to no atom."]}, "run_times": {"this_property": ["Our DFT code, r²SCAN single point with Bader charges (12 atoms, 168 k-points): 18 s on 16 vCPUs (Intel Xeon)."]}}